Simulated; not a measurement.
{"formula": "MnRhAu2", "space_group": "I-4m2", "property": "plasma frequency and Fermi velocity", "method": {"name": "r²SCAN", "program": "The DFT code and BoltzTraP2 26.3.1", "known_error": "In our tests on 28 metals, its plasma frequencies missed the measured ones by 13% in the median and were mostly too high, most of all in the magnets Fe and FeSn, at 1.7 and 2.6 times the measured."}, "notes": ["BoltzTraP2 interpolated the bands from 165 irreducible k-points. The sums over the Fermi surface are at 300 K, without spin–orbit coupling. The plasma frequency is Drude's, unscreened. All electrons are taken to have one mean free path λ, which isn't calculated. Correlations that make electrons heavier are left out.", "These are the figures of the magnetic order that is given, and can change much with that order.", "The remaining notes are on the crystal's structure and ground state.", "r²SCAN can give a metal moments that are too large, or that the real one lacks, and can choose the wrong order."], "structure": {"cell": {"a": 3.993, "c": 7.928}, "sites": [["Mn", "2a", 0, 0, 0], ["Rh", "2c", 0, 0.5, 0.25], ["Au", "2b", 0, 0, 0.5], ["Au", "2d", 0, 0.5, 0.75]], "relaxed_in": "r²SCAN", "starting_structure": "a calculated one from the Alexandria database"}, "values": {"plasma_frequency_eV": 3.64, "rms_fermi_velocity_1e5_m_per_s": 3.74, "resistivity_times_mean_free_path_1e-16_ohm_m2": 14.7, "lowest_plasma_frequency_eV": 2.99, "highest_plasma_frequency_eV": 3.93, "resistivity_times_mean_free_path_along_best_axis_1e-16_ohm_m2": 13.1, "resistivity_times_mean_free_path_along_worst_axis_1e-16_ohm_m2": 19.3}, "ground_state": {"method": "r²SCAN", "program": "dft", "energy_above_hull_meV_per_atom": 43, "magnetic_order": "antiferromagnetic"}, "notes_on_the_results": {"notes": ["The plasma frequency is 3.93 eV in the ab plane and 2.99 along c, with a root mean square of 3.64. On their own k-mesh, these sums have 0.57 states per eV and atom at the Fermi level.", "The resistivity times λ is 13.1 × 10⁻¹⁶ Ω m² in the ab plane and 19.3 along c, with a harmonic mean of 14.7."]}, "run_times": {"this_property": ["r²SCAN single point with band energies, 3 runs (8 atoms, 810 k-points, spin-polarised): from 28 s (bands at 65 k-points) to 63 s (bands at 320 k-points) on 16 vCPUs (Intel Xeon), summing to 2.0 min.", "BoltzTraP2, band interpolation and Boltzmann transport, 2 runs (8 atoms, 16 bands): 10 s (65 irreducible k-points) and 11 s (165 irreducible k-points) on 4 vCPUs (Intel Xeon).", "Together these used 34 vCPU-minutes."]}}